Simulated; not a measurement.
{"formula": "Cu2InSi", "space_group": "P2_1/m", "property": "electric field gradients and quadrupole couplings", "method": {"name": "r²SCAN", "program": "dft", "known_error": "In our tests on 74 crystals, 83 quadrupole couplings of various elements lay typically 10% from the measured ones, and within 25% four times in five, though small ones can be far off."}, "notes": ["The gradients are for atoms at rest. Vzz is the tensor's principal value of largest size. A coupling is the size of eQVzz/h, for the isotope's tabulated quadrupole moment Q (Stone, IAEA, INDC(NDS)-0833, 2021).", "Spin–orbit coupling is left out, which can move the gradients at and beside In. In our tests it moved some heavy elements' by next to nothing, and Bi's in Bi₂Se₃ by over half."], "caution": "Some of these results are doubtful; see the notes after them.", "values": {"sites": {"Cu": {"Vzz_1e21_V_per_m2": -3.49, "asymmetry": 0.89, "Vzz_axis": "towards a neighbouring Cu", "isotope": "63Cu", "quadrupole_coupling_size_MHz": 18.6, "highest_NQR_line_MHz": 10.4}, "In": {"Vzz_1e21_V_per_m2": -4.18, "asymmetry": 0.19, "isotope": "115In", "quadrupole_coupling_size_MHz": 78.0, "highest_NQR_line_MHz": 13.0}, "Si": {"Vzz_1e21_V_per_m2": -4.27, "asymmetry": 0.43}}}, "structure": {"cell": {"a": 4.034, "b": 4.945, "c": 6.351, "beta": 98.59}, "sites": [["Cu", "4f", 0.1974, 0.0042, 0.1947], ["In", "2e", 0.2504, 0.25, 0.5906], ["Si", "2e", 0.6721, 0.25, 0.1045]], "relaxed_in": "r²SCAN", "starting_structure": "a calculated one from the Alexandria database"}, "ground_state": {"method": "r²SCAN", "program": "dft", "energy_above_hull_meV_per_atom": 90, "magnetic_order": "none"}, "notes_on_the_results": {"notes": ["By Löwdin's projections, Cu's d orbitals hold 9.69 electrons, and dxy + dx²−y² − (dxz + dyz)/2 − dz² is −0.02, with z along the axis of Vzz. These counts move charge from anions to cations, so they compare only between sites with like neighbours, and to about 0.03 electron. A positive imbalance makes Vzz more positive, but uneven p orbitals, which aren't counted, often outweigh it.", "At In and Si, a coarser mesh of k-points may change the gradient by up to a quarter, or by 0.04 × 10²¹ V/m² where it is small.", "Where the asymmetry is near 1, Vzz's sign and axis say little."]}, "run_times": {"this_property": ["r²SCAN single point with electric field gradients, 2 runs (8 atoms): 16 s (1,456 k-points) and 31 s (3,200 k-points) on 16 vCPUs (AMD EPYC).", "r²SCAN single point (8 atoms, 756 k-points): 18 s on 16 vCPUs (Intel Xeon).", "Together these used 17 vCPU-minutes."]}}